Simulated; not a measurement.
{"property": "capture of carriers at a defect's level", "host": "Hf₀.₅Zr₀.₅O₂ in hafnia's polar orthorhombic form, with Hf and Zr in alternate (001) planes", "formula": "HfZrO4", "space_group": "Pc", "defect": "Ti on a site of Hf next to Y on a site of Hf", "symbol": "Ti_Hf–Y_Hf", "level": "(-2/-3)", "series": ["Capture at the levels of Ti_Hf–Y_Hf in Hf₀.₅Zr₀.₅O₂ in hafnia's polar orthorhombic form, with Hf and Zr in alternate (001) planes", "Capture at the (-2/-3) level of Ti_Hf in Hf₀.₅Zr₀.₅O₂ in hafnia's polar orthorhombic form, with Hf and Zr in alternate (001) planes, alone and with a neighbouring defect", "Capture at the (-2/-3) level of Y_Hf in Hf₀.₅Zr₀.₅O₂ in hafnia's polar orthorhombic form, with Hf and Zr in alternate (001) planes, alone and with a neighbouring defect"], "method": "Every value is calculated by DFT, and not measured, in our plane-wave PAW DFT code. Each is under its method's name: the screened hybrid HSE06; DD-r²SCAN, which is r²SCAN with a share of 1/ε∞ = 0.205 of unscreened exact exchange; the middle-range hybrid HISS; or plain r²SCAN, whose gap is too narrow. The cell has 144 sites, on r²SCAN's lattice, with one mean-value k-point and smooth cutoffs centred on 510 eV (HSE06 and HISS) and 540 eV (DD-r²SCAN and r²SCAN). Each charge's start came from a search of many sites, shapes and spins in r²SCAN and HSE06, on an earlier build. HSE06 relaxed those starts. To find two states that a downhill path joins, one charge's structure is then given the other charge and relaxed. Each method relaxed both states at those spins, and followed each along the line through the minima, with closed shells kept unpolarised. Lower electronic states were searched for at both minima's structures, and not at the other points. The points take a looser SCF tolerance than the default, which moved a test's energy by under 0.2 meV. Where the carrier leaves its orbital on the defect, the difference of the two curves is extended as a straight line. Levels have Kumagai and Oba's correction (Phys. Rev. B 89, 195205), and count from that method's own band edges. The ions beyond the cell are added, as a second vibration that a point charge displaces, to the relaxation energies, Huang–Rhys factors, light, barriers and cross-sections. Cross-sections follow Alkauskas, Yan and Van de Walle (Phys. Rev. B 90, 075202), on each method's anharmonic curves. All take HSE06's electron–phonon coupling with the bands within 26 meV of the edge, uncorrected for the cell's charge, and a point charge's Sommerfeld factor at HSE06's harmonic mean mass. That analysis is by our own code. There is no spin–orbit coupling, dispersion term, vibrational entropy or narrowing of the gap by vibrations.", "lab_check": {"result": "This kind missed most of the marks that were set before it was compared with measurements. Only its levels passed. The figures are HSE06's, mostly for Si, Ge and GaN, and no gate oxide or silicon nitride was checked.", "levels": "Passed in HSE06 and DD-r²SCAN, and missed in the other two. 55 of 57 were found, and missed by 0.13 eV on average (10% of the gap), and by up to 0.67. DD-r²SCAN's missed by 0.13, HISS's by 0.18 and r²SCAN's by 0.28. Differences within a host missed by 0.14 eV, which is 90% of their mean size, though those over 0.2 eV had the right sign in 93% of pairs. The only three in oxides (Ga₂O₃ and ZnO) were all about 0.4 eV too shallow (34 to 71% of their depth). HSE06's gaps of GaN and AlN are 8% too narrow, and the other hybrids' 5 to 16% too wide. Oxides' gaps may be further off.", "relaxation_energies": "Missed. 20 were too large by 0.17 eV on average (53% of the measured mean), as an offset and not a factor, and the other hybrids' were larger still. In GaN about 0.07 eV of that comes from how the measured ones are defined. Changes within a host were good to 28%, and those over 0.1 eV had the right sign in 96% of pairs. Ten phonon energies were 37% too low, largely as they leave out the ions beyond the cell.", "light": "Missed. All 16 energies were too low, by 0.45 eV on average (17%; DD-r²SCAN's missed by 12% and HISS's by 11%) and by up to 1.3 in ZnO, though changes over 0.2 eV within a host all had the right sign. Ten widths in GaN were within 11% on average, but their order was unreliable.", "cross_sections": "Missed badly. 30 of 44 got a value. The 16 that release under three times their relaxation energy were off by a median factor of 10, and by up to 10⁵. The other 14 were off by a median factor of about 6,000, and by up to 10¹⁰ or more, nearly all too low, as were all 7 at attractive centres.", "barriers": "Missed. The cross-sections' own had a value for only 11, which missed by 0.02 eV on average, or as much as their size. Of the 16 classical barriers on the curves, 8 were under 0.1 eV, and the rest were 0.12 to 2.3 eV. So a high barrier or a small cross-section here doesn't show that the real capture is slow."}, "known_error": "A random sample, of 69 levels of 25 defects, was repeated in HSE06 in a cell about twice as large, at one k-point. In gaps over 2 eV the levels moved by 0.3% of the gap on average, the relaxation energies by 1.5% of their mean and the barriers by 5% of theirs. In narrower gaps those were 1.3%, 7% and 27%, the last mostly in a few cases. Cross-sections typically moved under twofold, but at worst by over 10⁵ (in Ge). By the later, fuller set of those repeats, about one in nine distances between the minima, and one in seven Huang–Rhys factors, moved by 10% or more. Searching 26 crossings in all coordinates changed their barriers by about 20% of their mean, and lowered 5 by over 0.1 eV. In a small cell, VASP's HSE06 repeated 172 sums of the two relaxation energies to 0.3% of their mean in the wider gaps, and to 0.5% in the narrower. In one more it ended in another electronic state, and was 55% higher. A barrier that rests on an extended curve is rough. Searching 61 defects again, with three times the random moves, found a lower state at 7 of their 183 stable charges (4%).", "definitions": "Q is the mass-weighted distance along the straight line from the higher charge's minimum (x = 0) to the lower's (x = 1). A charge's relaxation energy is its energy at the other's structure above its own minimum. Its phonon energy is from the cell's curvature along Q about that minimum, and its Huang–Rhys factor counts the phonons in its relaxation. A barrier on the curves is the least classical energy at which the two states meet, with the carrier at its band's edge. Tunnelling or a crossing off the line can make a real activation energy far lower, and a repulsive centre's field adds to it. Marcus's is (released − λ)²/4λ, for the mean relaxation energy λ, where the two are within twofold. A capture is inverted if it releases more than the final charge's relaxation energy. Light's energies are vertical ones, between the level and that band's edge. They're given where they lie in the gap and both charges keep the carrier on the defect, and don't show that it glows. A width is at half height, for a Gaussian. It takes one vibration along the line for all those in the cell, and so is narrower than they would give wherever soft and stiff ones both take part. A cross-section is for direct capture by many phonons alone, into one final structure, and is the coefficient over √(3kT/m), with the density-of-states mass. It leaves out capture through excited or hydrogen-like states, other vibrations, Auger capture and light, so a real one can be far larger. The carrier is taken to be in its band, though many oxides trap holes by themselves. A host's atom between the sites, with an empty site beside it, has sometimes just swung aside by about 1 Å, with its bonds whole. A small v is a vacancy.", "notes_with_values_in_HSE06_unless_they_name_another_method": ["In this host HSE06 traps a hole with no defect, about 0.35 eV from its band's edge. So a defect binds one only by as much as its level is deeper than that."], "band_gap_eV": {"HSE06": 5.62, "DD-r²SCAN": 6.33, "HISS": 6.49, "r²SCAN": 4.47}, "level_above_valence_band_eV": {"HSE06": 5.27, "DD-r²SCAN": 5.57, "HISS": 5.85, "r²SCAN": 4.4}, "distance_between_the_minima_u½Å": {"HSE06": 1.47, "DD-r²SCAN": 1.5, "HISS": 1.53, "r²SCAN": 1.31}, "longest_move_of_an_atom_Å": {"HSE06": 0.16, "DD-r²SCAN": 0.16, "HISS": 0.17, "r²SCAN": 0.14}, "part_of_each_relaxation_energy_from_ions_beyond_the_cell_eV": 0.29, "states": [{"charge": -2, "net_spin_μB": 1, "structure_in_HSE06": "One Y lies on a 7-fold site of Hf, with 7 O at 2.16 to 2.36 Å. One Ti lies on a 7-fold site of Hf, with 7 O at 2.01 to 2.35 Å. Those two atoms are 3.67 Å apart.", "relaxation_energy_eV": {"HSE06": 0.93, "DD-r²SCAN": 0.98, "HISS": 1.07, "r²SCAN": 0.71}, "phonon_energy_meV": {"HSE06": 51, "DD-r²SCAN": 52, "HISS": 54, "r²SCAN": 46}, "Huang_Rhys_factor": {"HSE06": 16.0, "DD-r²SCAN": 17.0, "HISS": 18.0, "r²SCAN": 13.0}}, {"charge": -3, "net_spin_μB": 2, "structure_in_HSE06": "One Y lies on a 7-fold site of Hf, with 7 O at 2.12 to 2.36 Å. One Ti lies on a 7-fold site of Hf, with 7 O at 2.14 to 2.36 Å. Those two atoms are 3.72 Å apart.", "relaxation_is_a_rough_one_from_an_extended_curve_in": "r²SCAN", "relaxation_energy_eV": {"HSE06": 0.82, "DD-r²SCAN": 0.89, "HISS": 1.01, "r²SCAN": 0.62}, "phonon_energy_meV": {"HSE06": 47, "DD-r²SCAN": 48, "HISS": 51, "r²SCAN": 40}, "Huang_Rhys_factor": {"HSE06": 15.0, "DD-r²SCAN": 16.0, "HISS": 18.0, "r²SCAN": 12.0}}], "electron_capture": {"reaction": "Ti_Hf–Y_Hf(-2) + e⁻ → Ti_Hf–Y_Hf(-3)", "centre": "repulsive", "energy_released_eV": {"HSE06": 0.34, "DD-r²SCAN": 0.76, "HISS": 0.65, "r²SCAN": 0.07}, "barrier_rests_on_an_extended_curve_in": "r²SCAN", "barrier_on_the_curves_eV": {"HSE06": 0.08, "DD-r²SCAN": 0.01, "HISS": 0.04}, "Marcus's_barrier_eV": {"HSE06": 0.08, "DD-r²SCAN": 0.01, "HISS": 0.04, "r²SCAN": 0.13}, "absorbed_light_that_frees_the_carrier_eV": {"HSE06": 1.28, "DD-r²SCAN": 1.74, "HISS": 1.72, "r²SCAN": 0.78}, "doubts_on_the_cross_section": "With the coupling at Ti_Hf–Y_Hf(-2) instead, HSE06 gives 2.2e-18 cm².", "direct_multiphonon_cross_section_at_300_K_cm²": {"HSE06": 9.8e-20, "DD-r²SCAN": 1.4e-18, "HISS": 4.5e-19, "r²SCAN": 1.1e-20}, "its_range_among_the_hybrids_in_decades": 1.2, "in_HSE06": {"coupling_eV_per_u½Å": 0.025, "coupling_taken_at": "Ti_Hf–Y_Hf(-3)", "Sommerfeld_factor_at_300_K": 0.0004, "coefficient_at_300_K_cm³_per_s": 8.5e-13, "cross_section_cm²": {"150 K": 5.8e-21, "450 K": 4.3e-19}, "its_activation_energy_near_300_K_eV": 0.1}}, "hole_capture": {"reaction": "Ti_Hf–Y_Hf(-3) + h⁺ → Ti_Hf–Y_Hf(-2)", "centre": "attractive", "energy_released_eV": {"HSE06": 5.27, "DD-r²SCAN": 5.57, "HISS": 5.85, "r²SCAN": 4.4}, "barrier_rests_on_an_extended_curve_in": "r²SCAN", "barrier_on_the_curves_eV": {"HSE06": "over 2.5", "DD-r²SCAN": "over 2.5", "HISS": "over 2.5", "r²SCAN": "over 2.5"}, "Marcus's_barrier_eV": {"HSE06": "over 2.5", "DD-r²SCAN": "over 2.5", "HISS": "over 2.5", "r²SCAN": "over 2.5"}, "emitted_light_eV": {"HSE06": 4.34, "DD-r²SCAN": 4.59, "HISS": 4.78, "r²SCAN": 3.69}, "its_width_at_0_K_eV": {"HSE06": 0.56, "DD-r²SCAN": 0.57, "HISS": 0.6, "r²SCAN": 0.5}, "doubts_on_the_cross_section": "In HSE06 the capture releases over three times its relaxation energy, where one vibration gives far too little, and other routes usually take over. An attractive centre often captures much faster through its hydrogen-like states.", "direct_multiphonon_cross_section_at_300_K_cm²": {"HSE06": "under 1e-24", "DD-r²SCAN": "under 1e-24", "HISS": "under 1e-24", "r²SCAN": "under 1e-24"}, "in_HSE06": {"coupling_eV_per_u½Å": 0.025, "coupling_taken_at": "Ti_Hf–Y_Hf(-2)", "Sommerfeld_factor_at_300_K": 27.0}}, "agreement_between_methods": {"the_level_lies": {"in the gap's upper half": "HSE06, DD-r²SCAN, HISS and r²SCAN"}, "the_lower_barrier_on_the_curves_is": {"the electron's": "HSE06, DD-r²SCAN, HISS and r²SCAN"}, "the_electron's_capture_is": {"not inverted": "HSE06, DD-r²SCAN, HISS and r²SCAN"}, "the_hole's_capture_is": {"inverted": "HSE06, DD-r²SCAN, HISS and r²SCAN"}, "range_of_λ_among_the_hybrids_as_percent_of_its_mean": 17}, "atoms_in_HSE06": {"orbital_that_takes_the_carrier": "By Löwdin's projections at x = 0.5 and one k-point, which can make like atoms differ, it has 79% on Ti1 (mostly d), and 2% on the half of the atoms that is furthest from the defect.", "bonds_and_near_distances_that_change_most_Å_from_-2_to_-3": ["O1–Ti1 2.014 → 2.145", "O2–Ti1 2.063 → 2.167", "O3–Ti1 2.125 → 2.221", "O5–Ti1 2.183 → 2.261", "Zr2–O2 2.108 → 2.030", "Zr1–O1 2.025 → 1.955"], "columns": "atom | place at x = 0, in Å from the defect's middle | move to x = 1, in Å | moments at x = 0 and 1, in μB | Bader charges likewise", "nearest_atoms": ["Y1 | 1.27 1.33 0.00 | 0.00 0.00 -0.01 | 0.00 0.01 | 2.27 2.26", "Ti1 | -1.27 -1.33 0.00 | -0.02 -0.04 -0.01 | 0.88 1.58 | 2.11 1.67", "O1 | 0.36 -0.45 -0.81 | 0.00 0.10 -0.12 | 0.01 0.03 | -1.36 -1.38", "O2 | -2.24 0.33 -0.75 | -0.03 0.07 -0.03 | 0.01 0.02 | -1.37 -1.37", "O3 | -0.74 -0.27 1.77 | 0.02 0.00 0.07 | 0.01 0.01 | -1.36 -1.37", "O4 | -2.71 -2.29 1.24 | -0.07 -0.03 0.04 | 0.01 0.03 | -1.38 -1.39", "O5 | -0.08 -2.68 1.23 | 0.01 -0.08 0.06 | 0.01 0.02 | -1.38 -1.39", "O6 | -0.23 -2.79 -1.31 | 0.07 -0.06 -0.02 | 0.01 0.03 | -1.38 -1.40", "O7 | -0.13 2.45 1.31 | -0.01 0.00 0.00 | 0.00 0.00 | -1.39 -1.39", "O8 | 3.12 0.31 -0.81 | 0.01 0.01 0.01 | 0.00 0.00 | -1.38 -1.38", "O9 | 1.90 0.35 1.95 | 0.01 -0.01 -0.01 | 0.00 0.00 | -1.37 -1.38", "O10 | 2.44 2.80 -1.33 | 0.00 0.00 0.00 | 0.00 0.00 | -1.40 -1.40", "O11 | -2.92 -2.35 -1.32 | -0.03 -0.04 -0.02 | 0.01 0.02 | -1.37 -1.38", "O12 | -0.34 2.44 -1.32 | 0.00 0.03 -0.01 | 0.00 0.00 | -1.39 -1.40", "Zr1 | 0.95 -1.33 -2.53 | -0.02 0.02 0.00 | 0.01 0.04 | 2.73 2.70", "Zr2 | -1.66 1.33 -2.51 | 0.01 -0.02 0.02 | 0.01 0.02 | 2.73 2.71"]}, "curves_in_HSE06": {"columns": "x | Q in u½Å | the cell's energy in eV above its own minimum, of Ti_Hf–Y_Hf(-2) | of Ti_Hf–Y_Hf(-3). Brackets mark a point that the curve leaves out, as one charge's electrons are changing their state there or before it, and a dash one that wasn't obtained.", "points": ["-1.90 | -2.80 | 2.591 | –", "-1.41 | -2.07 | 1.404 | –", "-0.93 | -1.37 | 0.607 | –", "-0.46 | -0.68 | 0.145 | (0.762)", "0.00 | 0.00 | 0.000 | 0.539", "0.25 | 0.37 | 0.042 | 0.311", "0.50 | 0.73 | 0.165 | 0.140", "0.75 | 1.10 | 0.367 | 0.035", "1.00 | 1.47 | 0.645 | 0.000", "1.50 | 2.20 | 1.416 | 0.142", "2.02 | 2.97 | 2.530 | 0.599", "2.57 | 3.77 | 3.983 | 1.396", "3.15 | 4.63 | 5.841 | 2.593"]}, "host_crystal": {"primitive_cell_Å": ["0.0000 5.0511 0.0000", "-0.0077 0.0000 5.0781", "5.2654 0.0000 -0.0080"], "supercell_matrix": [[-2, 1, -1], [1, -2, -1], [-1, -2, 1]], "nearest_image_Å": 12.5, "means_over_directions_in_r²SCAN": {"optical_permittivity": 4.88, "static_permittivity": 23.6, "mean_longitudinal_optical_phonon_meV": 83}, "masses_of_one_band_and_valley_in_HSE06": {"electron": {"density_of_states": 1.8, "harmonic_mean": 1.8}, "hole": {"density_of_states": 2.5, "harmonic_mean": 1.7}}}, "notes_on_the_results": {"notes_with_values_in_HSE06_unless_they_name_another_method": ["In the search for starts this pair at -2 and -3 lay above its separated parts at every Fermi level, so there it isn't bound, and would last only while they can't move."]}, "run_times": ["HSE06 relaxation and search for lower electronic states in our DFT code, 3 runs (144 atoms): 42 to 43 s each on one H100.", "HSE06 in our DFT code: both charges' relaxations, the points of both curves, and the searches for lower electronic states (144 atoms): 310 s on one H100.", "HSE06 relaxation of the perfect supercell, and band edges in the primitive cell, in our DFT code (144 atoms): 24 s on one H200.", "HSE06 electron–phonon couplings with the band edges in our DFT code (144 atoms): 232 s on one H100.", "DD-r²SCAN in our DFT code: both charges' relaxations, the points of both curves, and the searches for lower electronic states (144 atoms): 386 s on one H100.", "DD-r²SCAN relaxation of the perfect supercell, and band edges in the primitive cell, in our DFT code (144 atoms): 24 s on one H200.", "HISS in our DFT code: both charges' relaxations, the points of both curves, and the searches for lower electronic states (144 atoms): 357 s on one H100.", "HISS relaxation of the perfect supercell, and band edges in the primitive cell, in our DFT code (144 atoms): 34 s on one H200.", "r²SCAN in our DFT code: both charges' relaxations, the points of both curves, and the searches for lower electronic states (144 atoms): 1,721 s on 32 vCPUs (AMD EPYC 9755).", "r²SCAN relaxation of the perfect supercell, and band edges in the primitive cell, in our DFT code (144 atoms): 17 s on 32 vCPUs (AMD EPYC)."]}